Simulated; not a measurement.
{"reaction": "SbMe3 → SbMe2 + Me", "what": "Loss of Me from trimethylantimony as a radical, in the gas", "ligands": {"Me": "methyl"}, "about": "Each species is calculated as one uncharged molecule in vacuum, in its lowest form found, whatever its form in a real solid, liquid or vapour. Molecules are chosen to fill series, and some have never been made.", "series": ["Loss of Me from MMe3 as a radical, in the gas", "Loss of X from SbMe2X as a radical, in the gas", "Loss of X from SbX3 as a radical, in the gas", "Loss of Me from SbMeZ2 as a radical, in the gas", "Loss of Me from SbMeₙ as a radical, in the gas"], "method": {"program": "The DFT code, in Gaussian basis sets, with all electrons and scalar relativity (X2C).", "structures": "Shapes, conformers and spins were searched with the learned potential OrbMol-v2. The lowest few of each spin were then relaxed in PBE0-D3(BJ), which also gave the harmonic vibrations. That used x2c-TZVPPall on C and H, and the energies' basis on other atoms.", "energies": "Single points on those structures, each with a search for lower electronic states, in x2c-TZVPPall (quadruple zeta from K on) with added diffuse functions, and with no counterpoise correction. Open shells are unrestricted, and so is a singlet where that lowers it. Each species has the spin that is lowest in ωB97M-V, which is the main method. ωB97M(2) is a double hybrid.", "CCSD(T)": "On restricted Hartree–Fock orbitals, in x2c-TZVPPall, plus MP2's change on going to x2c-QZVPPall with added diffuse functions. Hf to Hg instead have cc-pwCVTZ-PP and cc-pwCVQZ-PP, with core potentials. The valence is correlated, with any shells just under it, and the rest is frozen. It isn't extrapolated to a complete basis.", "thermal_terms": "An ideal gas at 1 bar, of rigid rotors with PBE0-D3(BJ)'s unscaled harmonic vibrations. The entropy of modes under about 100 cm⁻¹ is damped by Grimme's formula. Only one conformer counts, so entropies and free energies of floppy molecules are rough. All the methods share these terms, and the spin–orbit shift.", "charges_and_bond_orders": "Intrinsic charges and spin populations come from the DFT code's own form of intrinsic atomic orbitals, and bond orders are Wiberg–Mayer indices in similar orbitals.", "spin_orbit_coupling": "Its shift is that of self-consistent two-component PBE0, in a triple-zeta basis with spin–orbit core potentials on heavy atoms. A light degenerate radical has its first-order lowering instead, and a free F, Cl or Br atom has its hydride's shift plus that lowering (an atom's from the DFT code's built-in PBE atom)."}, "check_against_measurements": "On 36 measured main-group bond enthalpies (nearly all to H, halogens or alkyls, and none of them to Ga or In), ωB97M-V is off by a mean of 10 kJ/mol (3.1%), and passes the marks that were set beforehand. Its changes between like molecules are 18% off, and 40 of the 40 clear ones have the right sign. The other methods' mean errors are PBE0-D3(BJ) 4.7% on 39, r²SCAN-D4 5.4% on 39, ωB97M(2) 3.3%, CCSD(T) 3.3% on 38. Cases that the two ωB97M functionals were probably fitted to don't count for those.", "check_of_the_search": "Of 139 random reactions that were searched again, with 2.5 times the effort and other random starts, 0 of 263 species and 2 of 32 saddles came out over 4 kJ/mol lower. The largest fall in a barrier was 41 kJ/mol (13%). The reaction enthalpies moved by a mean of 0.1 kJ/mol (0.04%). That leaves out 1 whose repeat hadn't ended.", "products_less_reactants": {"enthalpy_at_298_K_kJ_per_mol": {"ωB97M-V": 249.1, "PBE0-D3(BJ)": 244.5, "r²SCAN-D4": 228.2, "ωB97M(2)": 255.4, "CCSD(T)": 248.5}, "agreement": "The 5 values agree on its sign. They span 27 kJ/mol, or 11% of ωB97M-V's.", "its_parts_kJ_per_mol": {"ωB97M-V electronic energy": 264.1, "spin–orbit shift": -0.8, "PBE0-D3(BJ) zero-point energy": -18.8, "heating to 298 K": 4.7}, "PBE0-D3(BJ)_entropy_at_298_K_J_per_mol_K": 161, "ωB97M-V_Gibbs_energy_at_1_bar_kJ_per_mol": {"298 K": 201, "500 K": 168, "700 K": 136}, "D3(BJ)_dispersion's_part_of_PBE0's_value_kJ_per_mol": 8.2}, "the_broken_bond_in_PBE0-D3(BJ)": {"ligand": "Me", "distances_Å": {"Sb–C": 2.156}, "bond_order": 0.95, "relaxed_force_constant_N_per_m": 210, "ligand's_intrinsic_charge_e": -0.25, "ligand's_Bader_charge_e": -0.36, "electronic_energy_to_part_the_unrelaxed_fragments_kJ_per_mol": 290, "their_relaxation_afterwards_kJ_per_mol": {"the rest": -1, "the ligand": -30}}, "ceilings_on_the_rate": {"method": "A rough ceiling, as no path was searched: the equilibrium constant, times the rate at which the two products would rejoin if every collision of hard spheres 5 Å across did so, and at most kT/h. A barrier to rejoining, a change of spin or the need to line up makes the real rate lower, perhaps by powers of ten. It's the forward rate alone, in the high-pressure limit, so a small molecule at a reactor's pressure can be far slower, and a surface far faster. The rates aren't checked against measurements, and an error of 10 kJ/mol changes one 8-fold at 300 °C. The methods share their entropies, whose error can be tenfold too, and isn't in the spread.", "200 °C": {"log10_of_the_rate_per_s": {"ωB97M-V": -9.0, "PBE0-D3(BJ)": -8.5, "r²SCAN-D4": -6.7, "ωB97M(2)": -9.7, "CCSD(T)": -9.0}, "spread_across_methods_in_powers_of_ten": 3.0, "in_ωB97M-V": {"set_by": "the products' parting", "ΔH_kJ_per_mol": 249, "log10_of_the_prefactor_of_exp(−ΔH/RT)_per_s": 18.5}}, "300 °C": {"log10_of_the_rate_per_s": {"ωB97M-V": -4.3, "PBE0-D3(BJ)": -3.8, "r²SCAN-D4": -2.4, "ωB97M(2)": -4.8, "CCSD(T)": -4.2}, "spread_across_methods_in_powers_of_ten": 2.5, "in_ωB97M-V": {"set_by": "the products' parting", "ΔH_kJ_per_mol": 249, "log10_of_the_prefactor_of_exp(−ΔH/RT)_per_s": 18.4}}, "400 °C": {"log10_of_the_rate_per_s": {"ωB97M-V": -0.9, "PBE0-D3(BJ)": -0.6, "r²SCAN-D4": 0.7, "ωB97M(2)": -1.4, "CCSD(T)": -0.9}, "spread_across_methods_in_powers_of_ten": 2.1, "in_ωB97M-V": {"set_by": "the products' parting", "ΔH_kJ_per_mol": 248, "log10_of_the_prefactor_of_exp(−ΔH/RT)_per_s": 18.3}}}, "species": [{"species": "SbMe3", "name": "trimethylantimony", "formula": "C3H9Sb", "spin": "singlet", "starts_relaxed": {"by the learned potential": 16, "by DFT, until clearly higher": 1}, "in_PBE0-D3(BJ)": {"bonds_to_the_centre": [{"ligand": "Me", "count": 3, "distances_Å": {"Sb–C": 2.156}, "bond_order": 0.95, "relaxed_force_constant_N_per_m": 210, "ligand's_intrinsic_charge_e": -0.25}], "angles_degrees": {"C–Sb–C": [95]}, "centre's_charge_e": {"intrinsic": 0.74, "Bader": 1.08}, "dipole_moment_D": 0.66, "highest_filled_level_eV": -6.41, "orbital_gap_eV": 6.23, "zero_point_energy_kJ_per_mol": 284.7, "entropy_at_298_K_J_per_mol_K": 355, "strongest_harmonic_infrared_bands_[cm⁻¹,km/mol]": [[527, 54], [827, 64], [1454, 25], [3056, 45], [3156, 43]], "atoms_Å": "Sb 0.000 0.000 0.000; C -1.309 -0.888 1.465; H -0.750 -1.105 2.375; H -1.729 -1.813 1.069; H -2.125 -0.204 1.695; C 0.855 1.424 1.374; H 0.124 2.201 1.599; H 1.731 1.889 0.924; H 1.144 0.922 2.297; C 1.568 -1.456 0.265; H 1.766 -1.599 1.327; H 1.268 -2.406 -0.179; H 2.476 -1.111 -0.230"}}, {"species": "SbMe2", "name": "dimethylantimony", "formula": "C2H6Sb", "spin": "doublet", "⟨S²⟩_in_ωB97M-V": 0.754, "starts_relaxed": {"by the learned potential": 16, "by DFT, until clearly higher": 1}, "in_PBE0-D3(BJ)": {"bonds_to_the_centre": [{"ligand": "Me", "count": 2, "distances_Å": {"Sb–C": 2.16}, "bond_order": 0.97, "relaxed_force_constant_N_per_m": 205, "ligand's_intrinsic_charge_e": -0.23}], "angles_degrees": {"C–Sb–C": [93]}, "centre's_charge_e": {"intrinsic": 0.46, "Bader": 0.7}, "centre's_intrinsic_spin_population": 1.01, "dipole_moment_D": 0.82, "highest_filled_level_eV": -5.53, "orbital_gap_eV": 3.17, "zero_point_energy_kJ_per_mol": 187.7, "entropy_at_298_K_J_per_mol_K": 322, "strongest_harmonic_infrared_bands_[cm⁻¹,km/mol]": [[522, 40], [838, 24], [1455, 16], [3054, 23], [3163, 12]], "atoms_Å": "Sb 0.000 0.000 0.000; C 1.793 -0.312 -1.163; H 2.605 0.291 -0.754; H 2.077 -1.364 -1.120; H 1.621 -0.027 -2.200; C 0.912 -0.697 1.830; H 0.193 -0.646 2.646; H 1.244 -1.728 1.705; H 1.774 -0.073 2.070"}}, {"species": "Me", "name": "methyl radical", "formula": "CH3", "smiles": "[CH3]", "spin": "doublet", "⟨S²⟩_in_ωB97M-V": 0.753}], "run_times": ["search over shapes, conformers and spins, with the learned potential OrbMol-v2, 3 runs (4 to 13 atoms): 14 to 61 s each on 4 vCPUs (AMD EPYC).", "PBE0-D3(BJ) relaxations and vibrations, in the DFT code, 3 runs (4 to 13 atoms): 14 to 120 s each on 4 vCPUs (AMD EPYC, Intel Xeon).", "single points in four functionals, with PBE0's charges and bond orders, in the DFT code, 3 runs (4 to 13 atoms): 15 to 77 s each on 4 vCPUs (AMD EPYC).", "PBE0 single points without and with spin–orbit coupling, in the DFT code, 3 runs (4 to 13 atoms): 3 to 20 s each on 4 vCPUs (AMD EPYC).", "CCSD(T) in a triple-zeta basis, and MP2 in a quadruple-zeta one, in the DFT code (13 atoms): 38 s on 16 vCPUs (AMD EPYC).", "CCSD(T) in a triple-zeta basis, and MP2 in a quadruple-zeta one, in the DFT code (9 atoms): 71 s on 8 vCPUs (Intel Xeon).", "CCSD(T) in a triple-zeta basis, and MP2 in a quadruple-zeta one, in the DFT code (4 atoms): 4 s on 4 vCPUs (AMD EPYC).", "PBE0-D3(BJ) single points of the two unrelaxed fragments, in the DFT code (9 atoms): 5 s on 4 vCPUs (AMD EPYC)."]}